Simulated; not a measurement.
{"formula": "Pd12Au3Al", "space_group": "P4/mmm", "property": "magnetic ground state among collinear orders", "method": {"name": "r²SCAN", "program": "dft", "known_error": "On metals with no moment on V to Ni or in an f shell in our tests, it told rightly whether a magnet has a net moment or is an antiferromagnet in 4 of 7, gave moments to 7 of 18 that have no magnetic order, and made weak magnets' moments several times too large. Its competing phases and elements may have used any of our builds. Put on one zero, their energies agreed within 0.13 meV per atom in nine of ten, but about one magnetic run in fifty ended in another state."}, "notes": ["The moments are spins alone, and a site's is that within a sphere whose radius is about 0.4 of its atom's shortest bond.", "A label such as Pd1 counts that element's sites, in the structure's order.", "The values with spin–orbit coupling rest on a further run, with no atom moved and the spins started along c. All the others leave it out.", "This is the lowest state found from eight collinear starts."], "caution": "Some of these results are doubtful; see the notes after them.", "structure": {"cell": {"a": 3.961, "c": 15.576}, "sites": [["Pd", "1a", 0, 0, 0], ["Pd", "1b", 0, 0, 0.5], ["Pd", "2g", 0, 0, 0.2546], ["Pd", "4i", 0, 0.5, 0.1272], ["Pd", "4i", 0, 0.5, 0.3831], ["Au", "1c", 0.5, 0.5, 0], ["Au", "2h", 0.5, 0.5, 0.2546], ["Al", "1d", 0.5, 0.5, 0.5]], "relaxed_in": "r²SCAN", "starting_structure": "a calculated one from the Alexandria database"}, "values": {"magnetic_order": "ferromagnetic", "kind_of_order_is_decided_in_this_method": false, "net_moment_μB_per_formula_unit": 0.46, "magnetisation_T": 0.022, "site_moments_μB": {"Pd1": 0.09, "Pd3": 0.03, "Pd4": 0.07}, "spin_polarisation_at_fermi_level_percent": -8, "with_spin_orbit": {"sizes_of_spin_moments_μB": {"Pd": {"from": 0.03, "to": 0.13}}, "net_spin_moment_μB_per_formula_unit": 0.66}, "without_it_on_the_same_k_points": {"sizes_of_spin_moments_μB": {"Pd": {"from": 0.03, "to": 0.17}}, "net_spin_moment_μB_per_formula_unit": 0.86}}, "ground_state": {"method": "r²SCAN", "program": "dft", "energy_above_hull_meV_per_atom": 10}, "notes_on_the_results": {"notes": ["Its moments are too faint for the states to be ranked, so the kind of order isn't decided.", "The polarisation is averaged over about 0.1 eV, and is negative since it favours the minority spin.", "DFT often gives a metal weak moments that the real one lacks, so this one's may not be real.", "Its states at the Fermi level have no value with spin–orbit coupling, since the ground state and the further runs with it and without it don't all have the same net moment, which may or may not be the coupling's doing."]}}